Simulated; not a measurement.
{"formula": "BiGa2Al(BO3)4", "space_group": "C2", "property": "lattice thermal conductivity", "of": {"temperature_K": 600}, "method": {"name": "the phonons' Boltzmann equation with three-phonon, four-phonon and isotope scattering, and wave-like tunnelling between branches, on forces from r²SCAN", "program": "The DFT code, phono3py 4.13 and FourPhonon 1.3, with our own scripts for the force constants", "known_error": "In our test of r²SCAN near 300 K on 44 crystals that are bonded in three dimensions, it lay typically 13% above single crystals' measured values and 50% above polycrystals', and one in ten was off by a factor of 2."}, "notes": ["Ga and Al are ordered here on sites with like surroundings, over which a real sample may mix them at random. The conductivity is the ordered model's. Scattering by disorder is left out, so the disordered alloy's may be several times lower, above all where it mixes unlike masses.", "The conductivity is a mean over directions, for the perfect lattice as it is at 0 K, whether or not that survives to this temperature.", "The force constants were fitted to the forces in 142 randomly displaced supercells, with Born charges found by perturbation theory with r²SCAN.", "The strongest bonds set the cubic forces' share, which says little of a loosely held atom.", "The carriers' medians are weighted by the heat that each mode carries, and that of the free path needn't be the product of the other two. These medians follow whichever modes still carry the heat, so more scattering can raise them.", "Branches are counted from the lowest at each wavevector.", "The phonons' mesh has 350 wavevectors, and a listed mode's share of the heat is that of all its equivalent wavevectors together. The modes nearest Γ also stand for the longer waves that the mesh misses, so their shares, and those of the lowest frequencies, depend on the mesh.", "Tunnelling between branches is in the conductivity, and is left out of the shares of the heat and of the medians.", "Wavevectors q are in the reciprocal axes of the conventional cell.", "The vibrations are calculated without spin–orbit coupling, which can shift them with such heavy atoms.", "The remaining notes are on the crystal's structure and ground state.", "With spin–orbit coupling a gap in r²SCAN is usually too narrow, so it needn't be nearer the real one than the gap without."], "values": {"conductivity_W_per_m_K": 3.4, "conductivity_by_axis_W_per_m_K": {"a": 3.4, "b": 3.5, "c": 3.5}, "principal_conductivities_W_per_m_K": [3.2, 3.5, 3.5], "isotopically_pure_conductivity_W_per_m_K": 3.5, "conductivity_in_100_nm_grains_W_per_m_K": 3.0, "conductivity_by_axis_within_one_100_nm_grain_W_per_m_K": {"a": 3.0, "b": 3.1, "c": 3.0}, "frequency_below_which_heat_is_carried_in_100_nm_grains_cm-1": {"50%": 98, "90%": 299}, "percent_of_heat_by_the_lowest_three_branches_in_100_nm_grains": 48, "lattice_thermal_diffusivity_mm2_per_s": 0.94, "isochoric_heat_capacity_MJ_per_m3_K": 3.64, "heat_carriers": {"median_free_path_nm": 8.0, "median_speed_km_per_s": 2.6, "median_lifetime_ps": 3.5, "percent_of_heat_capacity_that_carries_half_the_heat": 1.6}, "frequency_below_which_heat_is_carried_cm-1": {"50%": 79, "90%": 261}, "percent_of_heat_by_frequency_cm-1": {"0 to 50": 24, "50 to 100": 33, "100 to 150": 18, "150 to 200": 8, "200 to 250": 5, "250 to 300": 2, "300 to 350": 2, "350 to 400": 2, "400 to 450": 1, "over 450": 4}, "percent_of_heat_by_branch": {"1": 22, "2": 20, "3": 13, "4": 10, "5": 8, "6": 8, "7 to 60": 20}, "modes_that_carry_the_most_heat": [{"branch": 2, "at": "q = (0, 0, 1/7)", "equivalent_wavevectors": 2, "frequency_cm-1": 33, "speed_km_per_s": 3.4, "lifetime_ps": 31, "percent_of_heat": 3.1}, {"branch": 3, "at": "q = (0, 1/5, 0)", "equivalent_wavevectors": 2, "frequency_cm-1": 57, "speed_km_per_s": 6.8, "lifetime_ps": 9.0, "percent_of_heat": 2.8}, {"branch": 1, "at": "q = (0, 0, 1/7)", "equivalent_wavevectors": 2, "frequency_cm-1": 29, "speed_km_per_s": 3.3, "lifetime_ps": 25, "percent_of_heat": 2.4}, {"branch": 1, "at": "q = (0, 1/5, 0)", "equivalent_wavevectors": 2, "frequency_cm-1": 23, "speed_km_per_s": 3.0, "lifetime_ps": 36, "percent_of_heat": 2.3}, {"branch": 2, "at": "q = (1/5, 1/5, 0)", "equivalent_wavevectors": 4, "frequency_cm-1": 45, "speed_km_per_s": 3.0, "lifetime_ps": 16, "percent_of_heat": 2.1}, {"branch": 3, "at": "q = (0, 0, 1/7)", "equivalent_wavevectors": 2, "frequency_cm-1": 60, "speed_km_per_s": 6.0, "lifetime_ps": 6.5, "percent_of_heat": 2.1}, {"branch": 3, "at": "q = (1/5, 0, 0)", "equivalent_wavevectors": 2, "frequency_cm-1": 60, "speed_km_per_s": 4.8, "lifetime_ps": 8.6, "percent_of_heat": 1.9}, {"branch": 1, "at": "q = (1/5, 0, 0)", "equivalent_wavevectors": 2, "frequency_cm-1": 35, "speed_km_per_s": 3.2, "lifetime_ps": 18, "percent_of_heat": 1.8}], "heat_capacity_weighted_anharmonic_linewidth_percent_of_frequency": 3.2, "cubic_forces_at_classical_thermal_displacements_percent_of_harmonic": 17, "four_phonon_percent_of_heat_carrying_phonons_scattering": 11, "tunnelling_percent_of_conductivity": 24}, "structure": {"cell": {"a": 7.351, "b": 9.45, "c": 6.007, "beta": 113.42}, "sites": [["Bi", "2a", 0, -0.0005, 0], ["Ga", "4c", 0.2248, 0.2219, 0.5557], ["Al", "2a", 0, 0.554, 0], ["B", "2b", 0, 0.4998, 0.5], ["B", "2b", 0, 0.9442, 0.5], ["B", "4c", 0.222, 0.2776, 0.0556], ["O", "2b", 0, 0.0896, 0.5], ["O", "2b", 0, 0.3535, 0.5], ["O", "4c", 0.0672, 0.5717, 0.3461], ["O", "4c", 0.0919, 0.8763, 0.3731], ["O", "4c", 0.1719, 0.2013, 0.2169], ["O", "4c", 0.1975, 0.421, 0.0286], ["O", "4c", 0.1999, 0.7031, 0.0842]], "relaxed_in": "r²SCAN", "starting_structure": "a calculated one from the Materials Project"}, "ground_state": {"method": "r²SCAN", "program": "dft", "energy_above_hull_meV_per_atom": 8, "magnetic_order": "none"}, "notes_on_the_results": {"notes": ["The direction of the lowest principal value lies 26° from the normal to b and c.", "The conductivity would be 10% higher without four-phonon scattering, and unchanged in the relaxation-time approximation.", "Our own correction for the longest sound waves, which phono3py's mesh samples poorly, gives 10% of the conductivity.", "The grains' walls are taken to scatter every phonon. The conductivity in grains includes 0.83 W/(m K) of tunnelling, which was calculated again with the walls' scattering added to the modes' widths. The values by axis within one grain include tunnelling.", "Tunnelling isn't calculated again for the mean values without four-phonon scattering and with one isotope of each element, but is held at 0.82 W/(m K).", "By the fitted force constants, the lowest optical mode at Γ is 60 cm⁻¹, with 43% of its kinetic energy on Bi, 37% on O and 14% on Ga; and the lowest mode of the waves that double the cell, at q = (1/2, 1/2, 0), is 56 cm⁻¹, with 76% of its kinetic energy on Bi and 13% on O. A mode can be low because its atoms are heavy, so these shares needn't show which atom is held most loosely.", "A separate calculation of its harmonic spectrum, by frozen waves, found no imaginary mode at its own wavevectors.", "The remaining notes are on the crystal's structure and ground state.", "Without spin–orbit coupling, a wide gap in r²SCAN of an oxide of Bi is typically within about 10% of the measured edge of absorption."]}, "run_times": {"this_property": ["Drawing of randomly displaced supercells: 3 s on 4 vCPUs (AMD EPYC).", "r²SCAN single point, 106 runs: from 4 s (60 atoms, 2×2×2 k-mesh) to 17 s (100 atoms, 9 k-points) on 16 vCPUs (AMD EPYC), summing to 16 min.", "r²SCAN single point, 40 runs: from 11 s (60 atoms, 4 k-points) to 21 s (80 atoms, 4 k-points) on 4 vCPUs (AMD EPYC), summing to 11 min.", "r²SCAN DFPT permittivity and Born charges with their ground state (20 atoms, 45 k-points, further k-points of its own for the field's response): 13 s on 16 vCPUs (AMD EPYC).", "phono3py and FourPhonon, phonon Boltzmann transport with three-phonon scattering and randomly sampled four-phonon processes, after a fit of force constants to given forces (20 atoms, 350 three-phonon q-points): 12 min on 16 vCPUs (AMD EPYC).", "Together these used 8.3 vCPU-hours."]}}